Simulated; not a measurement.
{"formula": "YAuTe2", "space_group": "Ima2", "property": "second-order optical susceptibility", "method": {"name": "r²SCAN perturbation theory to third order, for the electrons at low frequency with the ions held, on the structure from r²SCAN+rVV10", "program": "The DFT code, with our own scripts for the figures over directions", "known_error": "The error of these figures isn't known, since our tests against measurement counted no such run."}, "notes": ["The response has local fields but no excitons, and keeps r²SCAN's own gap, which is about 0.4 eV on its k-mesh, though a mesh can miss the band edges.", "If spin–orbit coupling, which this response leaves out, makes the real gap narrower than r²SCAN's is without it, the electrons' response is probably larger, and if it closes or inverts the gap these values don't hold.", "The remaining notes are on the crystal's structure and ground state.", "The ground state's two gaps alone don't show whether spin–orbit coupling has inverted the bands.", "Without spin–orbit coupling, a narrow gap in r²SCAN+rVV10 of a compound of Sb, Te, Hg or Tl can be too wide as well as too narrow.", "With spin–orbit coupling a gap in r²SCAN+rVV10 is usually too narrow, unless the bands are inverted, so it needn't be nearer the real one than the gap without."], "caution": "Some of these results are doubtful; see the notes after them.", "structure": {"cell": {"a": 8.139, "b": 4.108, "c": 13.119}, "sites": [["Y", "4b", 0.25, 0.0124, 0], ["Au", "4a", 0, 0, 0.1868], ["Te", "4a", 0, 0, 0.4119], ["Te", "4b", 0.25, 0.5642, 0.1835]], "relaxed_in": "r²SCAN+rVV10", "starting_structure": "a calculated one from the Alexandria database"}, "values": {"powder_d_pm_per_V": null, "largest_d_with_pump_and_harmonic_polarised_alike_pm_per_V": null}, "ground_state": {"method": "r²SCAN+rVV10", "program": "dft", "energy_above_hull_meV_per_atom": 32, "magnetic_order": "none"}, "notes_on_the_results": {"notes": ["This run failed a check, so its figures are only in these notes, as calculated, and aren't given as values. In r²SCAN+rVV10 the gap is only 0.24 eV, under our limit of 0.3 eV, below which a response of third order may be far off. In r²SCAN+rVV10 the least direct gap is only 0.59 eV, under our limit of 0.7 eV, below which a response of third order depends strongly on the gap, and may not be converged.", "d = χ⁽²⁾/2 in pm/V, with x, y and z along a, b and c: d₃₁ = +89.2, d₃₂ = +79.7, d₃₃ = +22.6, and symmetry gives the rest.", "Kurtz and Perry's root mean square over orientations, as for a powder, is 86.3 pm/V. With the pump and its harmonic polarised alike, d reaches 108 pm/V, at θ = 53° from z and φ = 0° from x.", "The electrons' refractive index at low frequency is 5.462 for light polarised along a, 5.208 along b and 3.535 along c. Miller's ratio, the powder's d over the cube of the mean susceptibility of 22.1, is 0.008 pm/V. The run bounds its own numerical error at 0.23 pm/V in an entry of d."]}, "run_times": {"this_property": ["r²SCAN DFPT Raman tensors and χ⁽²⁾ with their ground state (8 atoms, 60 k-points, 1,215-point k-mesh for the density and further k-points of its own for the field's response): 2.1 h on 16 vCPUs (Intel Xeon)."]}}